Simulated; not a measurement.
{"material": "amorphous Si₀.₉Mg₀.₁O₁.₉ on Si", "family": "amorphous insulators on silicon, germanium and other cubic channels", "design": {"channel": "Si", "host": "Si", "guest": "Mg", "share": 0.1, "nitrogen": 0}, "what": "one cell of amorphous Si₀.₉Mg₀.₁O₁.₉", "formula": "Mg4O76Si36", "method": "Quenched from the melt with the learned potential PET-MAD, which also gave the vibrations, and relaxed with its cell in r²SCAN (our DFT code). The gap with vibrations is from one snapshot, so its difference from the gap at rest is noisy. A gap is at Γ. It passes over one filled level for every 20 anions, and up to as many empty ones that are spread over fewer than ten atoms. The optical permittivity is from r²SCAN in VASP.", "check_against_measurements": {"summary": "This method failed its check, against internal photoemission from one group on 12 channels and photoemission from seven groups on silicon. Between channels, a change in the insulator's conduction edge over the channel's valence edge was 0.68 eV off (root mean square), where 0.5 was allowed and predicting no change gives 0.70. A change of insulator was 0.69 eV off for electrons, against 0.64, and 0.87 for holes, against 0.92. Without silica, both were about twice as far off as predicting no change. Against internal photoemission, the conduction edges of insulators other than silica lay 0.5 eV too low on silicon, on average, and 0.5 eV too high on germanium. Barriers for holes were 0.7 eV too high on average, and Al₂O₃'s and HfO₂'s on silicon 0.9 to 2.3 eV too high. Nine of the alloy channels weren't compared, SiGe among them. The channel's gap, which the barrier for electrons subtracts, is unchecked, as are the density, the permittivity and the bonds.", "properties": {}}, "caveats": ["By our own rule, a cell is partly crystallised if its cations' strongest Bragg peak is over half a perfect crystal's. Glassy ones have 0.15 to 0.4 of it, and some lie between.", "The hybrid's gaps of these glasses can miss those of real films by about 2 eV either way. Silica's is 9.9 eV against a measured 8.9 (Afanas'ev and Stesmans, 2000)."], "quench_ps": 13.8, "partly_crystallised": false, "density_g_cm3": 2.407, "optical_permittivity_zz": 2.243, "gap_ev": {"r2scan": 5.136, "hse06": 6.252, "dielectric_dependent_pbe0": 9.028, "dielectric_dependent_pbe0_with_vibrations": 8.587}, "cations": {"Mg": {"anions_around": 4.5, "median_bond_angstrom": 2.049}, "Si": {"anions_around": 4.0, "median_bond_angstrom": 1.623}}, "largest_force_left_ev_angstrom": 0.046, "structure_from_learned_potential": {"lattice_angstrom": [[11.731, 0.0, 0.0], [0.0, 11.731, 0.0], [0.0, 0.0, 11.731]], "sites_fractional": [["Si", 0.4992, 0.472, 0.4352], ["O", 0.5437, 0.3484, 0.9679], ["O", 0.8463, 0.7223, 0.208], ["O", 0.5012, 0.4649, 0.5743], ["O", 0.345, 0.6049, 0.6603], ["O", 0.9965, 0.9375, 0.1889], ["Si", 0.7889, 0.7867, 0.319], ["Mg", 0.577, 0.7631, 0.1916], ["O", 0.1841, 0.3829, 0.5904], ["Si", 0.704, 0.0345, 0.304], ["O", 0.2445, 0.6711, 0.0521], ["O", 0.0418, 0.329, 0.3396], ["Si", 0.4262, 0.4089, 0.9285], ["Si", 0.3814, 0.9891, 0.9692], ["O", 0.4167, 0.1712, 0.2491], ["O", 0.7038, 0.2095, 0.043], ["O", 0.3898, 0.5085, 0.0151], ["Si", 0.103, 0.8621, 0.2233], ["O", 0.7441, 0.0458, 0.6804], ["O", 0.5861, 0.0271, 0.2357], ["Si", 0.3113, 0.6052, 0.3479], ["Si", 0.1708, 0.2638, 0.6559], ["O", 0.8361, 0.4052, 0.3989], ["O", 0.0703, 0.7298, 0.246], ["Si", 0.6569, 0.2805, 0.9331], ["Si", 0.2178, 0.8006, 0.0079], ["O", 0.9655, 0.5301, 0.2602], ["O", 0.8005, 0.9325, 0.3129], ["O", 0.0436, 0.2023, 0.642], ["O", 0.0561, 0.1171, 0.4333], ["O", 0.3926, 0.9502, 0.3224], ["O", 0.965, 0.3134, 0.8738], ["O", 0.1225, 0.2018, 0.9878], ["O", 0.0757, 0.1421, 0.2246], ["Si", 0.1049, 0.1019, 0.5654], ["Si", 0.4624, 0.5389, 0.6874], ["O", 0.1675, 0.918, 0.3318], ["O", 0.2445, 0.2331, 0.3655], ["O", 0.2099, 0.2602, 0.7857], ["Si", 0.1125, 0.2109, 0.3347], ["Si", 0.3568, 0.6035, 0.1089], ["O", 0.6519, 0.2682, 0.396], ["Si", 0.2911, 0.8725, 0.3762], ["O", 0.1063, 0.9761, 0.6169], ["O", 0.3164, 0.8685, 0.9424], ["O", 0.0143, 0.495, 0.4813], ["Si", 0.6116, 0.897, 0.9527], ["Mg", 0.0505, 0.0629, 0.0782], ["O", 0.8881, 0.9085, 0.7825], ["O", 0.7951, 0.1296, 0.2407], ["Mg", 0.9483, 0.0442, 0.3007], ["Si", 0.8598, 0.9408, 0.916], ["Si", 0.2422, 0.2155, 0.9117], ["Si", 0.8768, 0.6078, 0.749], ["O", 0.9202, 0.2566, 0.0912], ["Si", 0.6472, 0.7221, 0.7662], ["O", 0.6691, 0.0623, 0.4353], ["O", 0.2221, 0.5457, 0.4338], ["Si", 0.9772, 0.7292, 0.9534], ["Si", 0.9285, 0.7717, 0.5382], ["Si", 0.7952, 0.919, 0.6812], ["O", 0.2993, 0.5462, 0.223], ["Si", 0.2252, 0.6435, 0.7209], ["O", 0.302, 0.0913, 0.9181], ["O", 0.7435, 0.3488, 0.2106], ["O", 0.215, 0.5963, 0.8447], ["O", 0.4378, 0.5885, 0.3989], ["O", 0.7524, 0.3732, 0.8933], ["O", 0.5058, 0.9824, 0.9148], ["O", 0.2792, 0.8769, 0.5135], ["O", 0.4246, 0.3674, 0.3802], ["O", 0.8742, 0.739, 0.4169], ["O", 0.0983, 0.7949, 0.9397], ["O", 0.9927, 0.6387, 0.0604], ["O", 0.3959, 0.0078, 0.1055], ["O", 0.6183, 0.2061, 0.6088], ["Si", 0.9649, 0.4407, 0.3661], ["O", 0.445, 0.4544, 0.7979], ["O", 0.7545, 0.6418, 0.8003], ["Si", 0.7051, 0.173, 0.7104], ["Si", 0.8556, 0.3547, 0.8015], ["O", 0.3286, 0.3132, 0.9518], ["O", 0.9379, 0.0359, 0.9674], ["O", 0.9694, 0.6444, 0.8454], ["O", 0.8704, 0.8947, 0.5672], ["O", 0.8846, 0.4711, 0.7334], ["O", 0.6937, 0.8242, 0.6837], ["O", 0.6239, 0.478, 0.3729], ["O", 0.1929, 0.8795, 0.1189], ["O", 0.0824, 0.4149, 0.0391], ["O", 0.8756, 0.8147, 0.9776], ["O", 0.8973, 0.6757, 0.6315], ["O", 0.4534, 0.6875, 0.1383], ["O", 0.7244, 0.9673, 0.9129], ["Si", 0.1662, 0.8529, 0.5917], ["Si", 0.7139, 0.378, 0.3435], ["O", 0.2995, 0.742, 0.3358], ["O", 0.4594, 0.1661, 0.4608], ["O", 0.2317, 0.1608, 0.5812], ["O", 0.6583, 0.764, 0.3288], ["Si", 0.0195, 0.3044, 0.0008], ["O", 0.6196, 0.8675, 0.0821], ["Si", 0.5966, 0.1739, 0.4787], ["Si", 0.3834, 0.2367, 0.3668], ["Si", 0.1399, 0.5031, 0.5355], ["Mg", 0.1388, 0.5494, 0.9769], ["O", 0.8134, 0.2588, 0.7118], ["O", 0.6367, 0.1918, 0.8291], ["O", 0.5934, 0.7808, 0.8768], ["O", 0.5574, 0.6366, 0.7072], ["Si", 0.7926, 0.2378, 0.1434], ["O", 0.0653, 0.7854, 0.5239], ["O", 0.127, 0.5895, 0.6389], ["Si", 0.4473, 0.0379, 0.2279], ["Si", 0.9652, 0.6529, 0.1982], ["O", 0.207, 0.7824, 0.7021]]}, "structure_after_r2scan": {"lattice_angstrom": [[11.592, -0.064, 0.294], [-0.064, 11.786, 0.313], [0.294, 0.313, 11.753]], "sites_fractional": [["Si", 0.5006, 0.4705, 0.4351], ["O", 0.5348, 0.3498, 0.9739], ["O", 0.8497, 0.7186, 0.2187], ["O", 0.5053, 0.4713, 0.5741], ["O", 0.3452, 0.606, 0.6541], ["O", 0.9979, 0.9441, 0.195], ["Si", 0.7839, 0.7845, 0.3232], ["Mg", 0.5671, 0.7426, 0.1971], ["O", 0.1823, 0.3839, 0.5798], ["Si", 0.7005, 0.0309, 0.3032], ["O", 0.2737, 0.6781, 0.0513], ["O", 0.0532, 0.3322, 0.3494], ["Si", 0.4189, 0.4063, 0.9273], ["Si", 0.3863, 0.0022, 0.9624], ["O", 0.4411, 0.1827, 0.2475], ["O", 0.6922, 0.2125, 0.0539], ["O", 0.3578, 0.4912, 0.0173], ["Si", 0.1042, 0.8654, 0.2219], ["O", 0.7569, 0.0553, 0.6974], ["O", 0.5952, 0.028, 0.2216], ["Si", 0.3142, 0.6123, 0.3457], ["Si", 0.1675, 0.2627, 0.6464], ["O", 0.8379, 0.3921, 0.4035], ["O", 0.0712, 0.7329, 0.2527], ["Si", 0.6498, 0.2814, 0.9398], ["Si", 0.2301, 0.8026, 0.0065], ["O", 0.9716, 0.5291, 0.2687], ["O", 0.7954, 0.9291, 0.3131], ["O", 0.0408, 0.1959, 0.6407], ["O", 0.0587, 0.1139, 0.4344], ["O", 0.395, 0.9621, 0.3097], ["O", 0.9602, 0.3114, 0.8585], ["O", 0.1148, 0.2011, 0.9759], ["O", 0.0686, 0.1518, 0.2252], ["Si", 0.1063, 0.0999, 0.5646], ["Si", 0.4649, 0.5461, 0.6838], ["O", 0.1711, 0.9174, 0.3252], ["O", 0.2509, 0.2257, 0.3506], ["O", 0.2088, 0.262, 0.7728], ["Si", 0.115, 0.2118, 0.3317], ["Si", 0.3699, 0.5905, 0.1086], ["O", 0.6527, 0.2614, 0.4027], ["Si", 0.2966, 0.8757, 0.3647], ["O", 0.1132, 0.9732, 0.6171], ["O", 0.3292, 0.8786, 0.9415], ["O", 0.0079, 0.4933, 0.4888], ["Si", 0.5941, 0.8901, 0.9567], ["Mg", 0.0302, 0.0767, 0.0801], ["O", 0.8866, 0.9027, 0.7902], ["O", 0.7961, 0.1296, 0.2438], ["Mg", 0.9492, 0.0435, 0.3117], ["Si", 0.8612, 0.9303, 0.9253], ["Si", 0.2374, 0.2129, 0.8978], ["Si", 0.8736, 0.6173, 0.7601], ["O", 0.9156, 0.2469, 0.0787], ["Si", 0.6416, 0.7274, 0.7706], ["O", 0.6564, 0.0519, 0.434], ["O", 0.216, 0.5672, 0.4379], ["Si", 0.9915, 0.7228, 0.9577], ["Si", 0.9252, 0.7833, 0.5407], ["Si", 0.7996, 0.9267, 0.6891], ["O", 0.2955, 0.5511, 0.2273], ["Si", 0.2227, 0.6394, 0.7193], ["O", 0.2997, 0.0921, 0.9022], ["O", 0.7508, 0.3483, 0.2121], ["O", 0.218, 0.5949, 0.8461], ["O", 0.4397, 0.5857, 0.3924], ["O", 0.7486, 0.3741, 0.8961], ["O", 0.5132, 0.9932, 0.9039], ["O", 0.2831, 0.8723, 0.502], ["O", 0.4249, 0.3651, 0.3895], ["O", 0.8632, 0.748, 0.4287], ["O", 0.1155, 0.7875, 0.9361], ["O", 0.0079, 0.6361, 0.0702], ["O", 0.3976, 0.0401, 0.0933], ["O", 0.6101, 0.1876, 0.6144], ["Si", 0.9684, 0.4368, 0.3753], ["O", 0.4475, 0.462, 0.7997], ["O", 0.7476, 0.6492, 0.812], ["Si", 0.7007, 0.1775, 0.7151], ["Si", 0.849, 0.3612, 0.7959], ["O", 0.3228, 0.3068, 0.9392], ["O", 0.9328, 0.032, 0.9668], ["O", 0.9671, 0.6464, 0.8523], ["O", 0.8759, 0.9089, 0.5705], ["O", 0.8792, 0.4839, 0.7355], ["O", 0.693, 0.8356, 0.6902], ["O", 0.6285, 0.473, 0.37], ["O", 0.1955, 0.877, 0.1141], ["O", 0.0732, 0.413, 0.0223], ["O", 0.8915, 0.8082, 0.9901], ["O", 0.8963, 0.6902, 0.6419], ["O", 0.4959, 0.6231, 0.1297], ["O", 0.7229, 0.9437, 0.9383], ["Si", 0.167, 0.8512, 0.585], ["Si", 0.7177, 0.3719, 0.3454], ["O", 0.3198, 0.7497, 0.32], ["O", 0.4531, 0.1592, 0.4643], ["O", 0.2323, 0.1645, 0.5723], ["O", 0.6514, 0.7588, 0.3274], ["Si", 0.0137, 0.3042, 0.9836], ["O", 0.5567, 0.8593, 0.0849], ["Si", 0.5904, 0.1627, 0.4839], ["Si", 0.3895, 0.235, 0.3651], ["Si", 0.1335, 0.5075, 0.5387], ["Mg", 0.1722, 0.537, 0.991], ["O", 0.8005, 0.2764, 0.7039], ["O", 0.633, 0.1961, 0.8374], ["O", 0.5773, 0.7792, 0.8796], ["O", 0.5588, 0.6451, 0.7031], ["Si", 0.7885, 0.2371, 0.144], ["O", 0.0642, 0.7923, 0.5177], ["O", 0.1221, 0.5821, 0.6473], ["Si", 0.4567, 0.0507, 0.2135], ["Si", 0.9712, 0.6531, 0.2052], ["O", 0.2025, 0.7765, 0.6952]]}, "run_times": ["r²SCAN and HSE06 on the channel's crystal in our DFT code (8 atoms): 26 s on 16 vCPUs (Intel Xeon).", "melt, quench and vibrations of the glass with PET-MAD, 6 runs (116 atoms): 1,085 to 1,237 s each on 4 vCPUs (Intel Xeon).", "r²SCAN relaxation of the glass in our DFT code, 6 runs (116 atoms): 180 to 485 s each on 16 vCPUs (AMD EPYC, Intel Xeon).", "levels of the glass in our DFT code, once with HSE06 and twice with dielectric-dependent PBE0, 6 runs (116 atoms): 208 to 313 s each on 16 vCPUs (AMD EPYC).", "melt and quench of the insulator on the channel with PET-MAD, 10 runs (232 atoms): 788 to 1,539 s each on 16 vCPUs (AMD EPYC).", "r²SCAN relaxation of the stack in our DFT code, 10 runs (232 atoms): 114 to 284 s each on 16 vCPUs (AMD EPYC, Intel Xeon)."]}